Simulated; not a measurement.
{"formula": "Sc4PS4", "space_group": "I4/m", "property": "orbital make-up of the electronic states", "method": {"name": "r²SCAN, with Löwdin's projections of the states", "program": "our DFT code", "known_error": "In our tests on 61 crystals, our DFT code and VASP agreed within 0.05 eV on a centre and 1 point on a share nine times in ten, but another choice of orbitals often changes a share by 10 to 60% of itself, and typically moves a centre by 0.1 eV, or by 0.3 for an early metal's d and 0.7 for a metal's p."}, "notes": ["Our DFT code projects the states on free atoms' orbitals, made orthogonal by Löwdin's method, and our own script averages over energy, so counts and shares are approximate.", "A shell's centre is the mean energy of the middle 80% of its filled states, over all its element's atoms, and its marks are the means around their 10% and 90% points. Its count includes its share of the bonds, so a formally empty shell has one too.", "Energies are from the Fermi level, and states are counted down to −17 eV. A shell may have gaps between its marks, so its centre is a mean and needn't be a level. Weight in a distant band can pull a mark far out, and the centre too.", "Densities of states are of both spins, and are converged to about 5%, except beside narrow peaks and in dips. Those at the Fermi level are averaged over about 0.1 eV, so beside a steep edge they take in its tail.", "The rest of the states lies in shells that aren't named, such as most elements' outer s, or in no orbital, as between the atoms. Most metals' empty p shells aren't projected on, so their neighbours' counts and shares take in part of that weight.", "The d shell of Sc is wide enough to take in part of the neighbours' states, so its weight in the filled states and at the Fermi level can be too high."], "values": {"filled_shells": {"Sc 3d": {"electrons_per_atom": 1.8, "centre_eV": null, "lower_mark_eV": null, "upper_mark_eV": -0.7}, "P 3p": {"electrons_per_atom": 4.0, "centre_eV": -2.4, "lower_mark_eV": -4.5, "upper_mark_eV": -1.2}, "S 3p": {"electrons_per_atom": 4.8, "centre_eV": -4.57, "lower_mark_eV": -5.9, "upper_mark_eV": -3.2}}, "states_at_the_fermi_level_per_eV_per_atom": 0.28, "mean_states_per_eV_per_atom_in_ranges_from_the_fermi_level": {"−1.5 to 0 eV": 0.18, "−0.3 to 0 eV": 0.22, "0 to 0.3 eV": 0.36, "0 to 1.5 eV": 0.6}, "shares_at_the_fermi_level_percent": {"Sc 3d": 84, "S 3p": 7, "P 3p": 3, "the rest": 6}, "states_at_the_fermi_level_per_eV_per_atom_of_its_element": {"Sc 3d": 0.52, "P 3p": 0.071, "S 3p": 0.044}}, "structure": {"cell": {"a": 8.275, "c": 5.222}, "sites": [["Sc", "8h", 0.0999, 0.2895, 0], ["P", "2a", 0, 0, 0], ["S", "8h", 0.1923, 0.6008, 0]], "relaxed_in": "r²SCAN", "starting_structure": "a calculated one from the Alexandria database"}, "ground_state": {"method": "r²SCAN", "program": "our DFT code", "energy_above_hull_meV_per_atom": 83, "magnetic_order": "none"}, "notes_on_the_results": {"notes": ["Part of Sc 3d lies far down, among the s bands, which pull its lower mark down to −9.7 eV, and can pull its centre too, which comes out at −3.84 eV, so neither is given as a value.", "Within 1.5 eV of the Fermi level the density of states, per eV and atom and averaged over about 0.1 eV, is highest (1.32) at the upper end of that range. Within 1.5 eV of the Fermi level it is lowest (0.011) at −0.80 eV."]}, "run_times": {"this_property": ["Our DFT code, r²SCAN single point with density of states (9 atoms, 8×8×8 k-mesh, 15×15×15 k-mesh for the density of states): 19 s on 16 vCPUs (AMD EPYC)."]}}